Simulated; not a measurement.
{"formula": "IrTe6I3", "space_group": "R-3c", "property": "lattice thermal conductivity", "of": {"temperature_K": 300}, "method": {"name": "the phonons' Boltzmann equation with three-phonon, four-phonon and isotope scattering, and wave-like tunnelling between branches, on forces from r²SCAN+rVV10", "program": "The DFT code, phono3py 4.13 and FourPhonon 1.3, with our own scripts for the force constants", "known_error": "In our test of r²SCAN+rVV10 near 300 K on 14 crystals of layers or chains, and none of molecules, it was typically a factor of 1.4 from the measured value, and mostly too high."}, "notes": ["The crystal is taken as perfectly ordered, and any mixing of its elements on one kind of site, as in a solid solution, would usually lower the conductivity, and greatly if their masses differ widely.", "The conductivity is a mean over directions, for the perfect lattice as it is at 0 K, whether or not that survives to this temperature.", "The force constants were fitted to the forces in 70 randomly displaced supercells, with Born charges found by perturbation theory with r²SCAN.", "Across weak bonds the value is the least sure: in three layered crystals, other random supercells moved it by 11 to 24%, and the ratio of the best direction to the worst by up to 37%.", "The strongest bonds set the cubic forces' share, which says little of a loosely held atom.", "The carriers' medians are weighted by the heat that each mode carries, and that of the free path needn't be the product of the other two. These medians follow whichever modes still carry the heat, so more scattering can raise them.", "The carriers' speed along a direction is only its part that way, and the figures that name no direction are of the mean.", "Branches are counted from the lowest at each wavevector.", "The phonons' mesh has 525 wavevectors, and a listed mode's share of the heat is that of all its equivalent wavevectors together. The modes nearest Γ also stand for the longer waves that the mesh misses, so their shares, and those of the lowest frequencies, depend on the mesh. The four-phonon rates are sampled at random, so the lifetime and share of a mode that is scattered mostly that way can be far off.", "Tunnelling between branches is in the conductivity, and is left out of the shares of the heat and of the medians.", "Wavevectors q are in the reciprocal axes of the conventional cell. After ≡ comes the shortest equivalent one.", "The values leave out spin–orbit coupling.", "The remaining notes are on the crystal's structure and ground state.", "Without spin–orbit coupling, a narrow gap in r²SCAN+rVV10 of a compound of Sb, Te, Hg or Tl can be too wide as well as too narrow.", "With spin–orbit coupling a gap in r²SCAN+rVV10 is usually too narrow, so it needn't be nearer the real one than the gap without."], "caution": "The crystal's structure or ground state is in some doubt; see the notes after the results.", "values": {"conductivity_W_per_m_K": 1.0, "conductivity_by_axis_W_per_m_K": {"a": 0.5, "b": 0.5, "c": 2.0}, "isotopically_pure_conductivity_W_per_m_K": 1.0, "conductivity_in_100_nm_grains_W_per_m_K": 0.82, "conductivity_by_axis_within_one_100_nm_grain_W_per_m_K": {"a": 0.39, "b": 0.39, "c": 1.7}, "frequency_below_which_heat_is_carried_in_100_nm_grains_cm-1": {"50%": 40, "90%": 105}, "percent_of_heat_by_the_lowest_three_branches_in_100_nm_grains": 36, "lattice_thermal_diffusivity_mm2_per_s": 0.86, "isochoric_heat_capacity_MJ_per_m3_K": 1.17, "heat_carriers": {"median_free_path_nm": 14, "median_speed_km_per_s": 1.3, "median_lifetime_ps": 10, "percent_of_heat_capacity_that_carries_half_the_heat": 2.3}, "heat_carriers_along_the_best_direction": {"median_speed_km_per_s": 1.2, "median_lifetime_ps": 7.3, "percent_of_heat_capacity_that_carries_half_the_heat": 2.3}, "heat_carriers_along_the_worst_direction": {"median_speed_km_per_s": 0.8, "median_lifetime_ps": 24, "percent_of_heat_capacity_that_carries_half_the_heat": 0.46}, "frequency_below_which_heat_is_carried_cm-1": {"50%": 34, "90%": 96}, "percent_of_heat_by_frequency_cm-1": {"0 to 20": 40, "20 to 40": 17, "40 to 60": 19, "60 to 80": 9, "80 to 100": 5, "100 to 120": 2, "120 to 140": 3, "over 140": 4}, "percent_of_heat_by_branch": {"1": 20, "2": 12, "3": 13, "4": 1, "5": 1, "6": 1, "7 to 60": 52}, "modes_that_carry_the_most_heat": [{"branch": 3, "at": "q = (0, 1/5, 1/7)", "equivalent_wavevectors": 6, "frequency_cm-1": 16, "speed_km_per_s": 2.6, "lifetime_ps": 39, "percent_of_heat": 3.0}, {"branch": 3, "at": "q = (1/5, 0, 0)", "equivalent_wavevectors": 6, "frequency_cm-1": 11, "speed_km_per_s": 2.2, "lifetime_ps": 41, "percent_of_heat": 2.6}, {"branch": 3, "at": "q = (0, 0, 1/7)", "equivalent_wavevectors": 2, "frequency_cm-1": 15, "speed_km_per_s": 3.0, "lifetime_ps": 57, "percent_of_heat": 2.4}, {"branch": 2, "at": "q = (1/5, 0, 0)", "equivalent_wavevectors": 6, "frequency_cm-1": 6, "speed_km_per_s": 1.5, "lifetime_ps": 69, "percent_of_heat": 2.0}, {"branch": 1, "at": "q = (1/5, 0, 0)", "equivalent_wavevectors": 6, "frequency_cm-1": 6, "speed_km_per_s": 1.4, "lifetime_ps": 70, "percent_of_heat": 1.9}, {"branch": 3, "at": "q = (1/5, 0, 1/7)", "equivalent_wavevectors": 6, "frequency_cm-1": 18, "speed_km_per_s": 2.2, "lifetime_ps": 26, "percent_of_heat": 1.5}, {"branch": 1, "at": "q = (0, 1/5, 1/7)", "equivalent_wavevectors": 6, "frequency_cm-1": 9, "speed_km_per_s": 1.5, "lifetime_ps": 56, "percent_of_heat": 1.4}, {"branch": 1, "at": "q = (1/5, 1/5, 1/7)", "equivalent_wavevectors": 12, "frequency_cm-1": 11, "speed_km_per_s": 1.4, "lifetime_ps": 34, "percent_of_heat": 1.4}], "heat_capacity_weighted_anharmonic_linewidth_percent_of_frequency": 1.7, "cubic_forces_at_classical_thermal_displacements_percent_of_harmonic": 17, "four_phonon_percent_of_heat_carrying_phonons_scattering": 16, "tunnelling_percent_of_conductivity": 9}, "structure": {"cell": {"a": 15.447, "c": 10}, "sites": [["Ir", "6a", 0, 0, 0.25], ["Te", "36f", 0.0684, 0.1632, 0.0959], ["I", "18e", 0.7309, 0, 0.25]], "relaxed_in": "r²SCAN+rVV10", "starting_structure": "a calculated one from the Materials Project"}, "ground_state": {"method": "r²SCAN+rVV10", "program": "dft", "energy_above_hull_meV_per_atom": 0, "magnetic_order": "none"}, "notes_on_the_results": {"notes": ["The conductivity would be 24% higher without four-phonon scattering, and unchanged in the relaxation-time approximation.", "Our own correction for the longest sound waves, which phono3py's mesh samples poorly, gives 7% of the conductivity.", "The grains' walls are taken to scatter every phonon. The conductivity in grains includes 0.09 W/(m K) of tunnelling, which was calculated again with the walls' scattering added to the modes' widths. The values by axis within one grain include tunnelling.", "Tunnelling isn't calculated again for the mean values without four-phonon scattering and with one isotope of each element, but is held at 0.09 W/(m K).", "By the fitted force constants, the lowest optical mode at Γ is 21 cm⁻¹, moving the atoms mostly perpendicular to c, with 64% of its kinetic energy on I and 36% on Te; and the lowest mode of the waves that double the cell, at q = (0, 1/2, 1) ≡ (1/2, 1/2, 0), is 13 cm⁻¹, with 63% of its kinetic energy on Te, 20% on I and 17% on Ir. Under 40 cm⁻¹ the fit can be off by tens of cm⁻¹, and can hide a weak instability. A mode can be low because its atoms are heavy, so these shares needn't show which atom is held most loosely.", "A separate calculation of its harmonic spectrum, by frozen waves, found no imaginary mode at its own wavevectors.", "The remaining notes are on the crystal's structure and ground state.", "The ground state's band edges weren't searched for again with spin–orbit coupling, so its gap with that may be too wide."]}, "run_times": {"this_property": ["Drawing of randomly displaced supercells: 2 s on 4 vCPUs (Intel Xeon).", "r²SCAN+rVV10 single point, 74 runs: from 13 s (60 atoms, 4 k-points) to 1.7 min (100 atoms, 4 k-points) on 16 vCPUs, summing to 39 min.", "r²SCAN DFPT permittivity and Born charges with their ground state (20 atoms, 32 k-points, further k-points of its own for the field's response): 2.4 min on 16 vCPUs (AMD EPYC).", "phono3py and FourPhonon, phonon Boltzmann transport with three-phonon scattering and randomly sampled four-phonon processes, after a fit of force constants to given forces (20 atoms, 525 three-phonon q-points): 3.5 min on 16 vCPUs (Intel Xeon).", "Together these used 12 vCPU-hours."]}}